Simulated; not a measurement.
{"formula": "Na3NpV2Se6", "space_group": "C2/m", "property": "magnetic ground state among collinear orders", "method": {"name": "r²SCAN", "program": "dft", "known_error": "On compounds of Ce, Yb and the actinides in our tests, it told rightly whether a magnet has a net moment or is an antiferromagnet in 29 of 41, and gave moments to 30 of 43 that have no magnetic order."}, "notes": ["The moments are spins alone, and a site's is that within a sphere whose radius is about 0.4 of its atom's shortest bond.", "A label such as Se1 counts that element's sites, in the structure's order.", "The values with spin–orbit coupling rest on a further run, with no atom moved and the spins started along c. All the others leave it out. A small change in an actinide's spin doesn't show that the coupling matters little.", "The polarisation is averaged over about 0.1 eV.", "A partly filled 5f shell has several states in r²SCAN, and a calculation can end in one that is up to 0.1 eV per atom above the lowest, with another gap and another ranking of the magnetic orders.", "The moments on neptunium are the spins alone, without the orbital moment, which opposes the spin and is usually as large or larger. The real moments on neptunium, and their order, may be quite different, or they may vanish.", "Without a U, r²SCAN can turn an insulating sulfide or selenide with moments into a metal, as r²SCAN did GaV₄S₈ in our tests, though most such metals had no gap in HSE06 either.", "r²SCAN can give a metal moments that are too large, or that the real one lacks, and can choose the wrong order."], "caution": "Some of these results are doubtful; see the notes after them.", "structure": {"cell": {"a": 6.774, "b": 11.74, "c": 7.241, "beta": 108.33}, "sites": [["Na", "2a", 0, 0, 0], ["Na", "4g", 0, 0.3378, 0], ["Np", "2d", 0, 0.5, 0.5], ["V", "4h", 0, 0.1675, 0.5], ["Se", "4i", 0.2178, 0, 0.7152], ["Se", "8j", 0.2505, 0.1769, 0.2838]], "relaxed_in": "r²SCAN", "starting_structure": "a calculated one from the Alexandria database"}, "values": {"magnetic_order": "ferromagnetic", "kind_of_order_is_decided_in_this_method": false, "net_moment_μB_per_formula_unit": 8.0, "magnetisation_T": 0.34, "site_moments_μB": {"Np": 3.24, "V": 2.18, "Se1": -0.07, "Se2": -0.08}, "spin_polarisation_at_fermi_level_percent": 100, "whole_band_gap_of_the_insulating_spin_eV": 2.47, "with_spin_orbit": {"sizes_of_spin_moments_μB": {"Np": 3.06, "V": 2.19}, "net_spin_moment_μB_per_formula_unit": 7.88}, "without_it_on_the_same_k_points": {"sizes_of_spin_moments_μB": {"Np": 3.24, "V": 2.18}, "net_spin_moment_μB_per_formula_unit": 8.0}, "list_of_orders": [{"order": "parallel spins", "energy_meV_per_magnetic_atom": 0}, {"order": "spins opposed in none of the V–V pairs at 3.90 Å, all at 7.23 Å and all of the Np–V pairs at 7.23 Å", "energy_meV_per_magnetic_atom": 2.7}, {"order": "spins opposed in half of the V–V pairs at 3.90 Å, 1/4 at 7.23 Å and half of the Np–V pairs at 7.23 Å", "energy_meV_per_magnetic_atom": 34}, {"order": "spins opposed in all of the V–V pairs at 3.90 Å, half at 7.23 Å and none of the Np–V pairs at 7.23 Å", "energy_meV_per_magnetic_atom": 45}, {"order": "Np opposed to V (spins opposed in none of the V–V pairs at 3.90 Å, none at 7.23 Å and all of the Np–V pairs at 7.23 Å)", "energy_meV_per_magnetic_atom": 56}]}, "ground_state": {"method": "r²SCAN", "program": "dft", "energy_above_hull_meV_per_atom": 0}, "notes_on_the_results": {"notes": ["By their coarse meshes of k-points, the list's energies can be several meV off.", "The magnetic order is undecided, since the lowest states are too close to rank with confidence. One of them has opposed spins and no net moment, and the values are for another.", "This is the lowest state found from 17 collinear starts. The list's distances and energies, per Np or V atom, are from rougher runs with fewer k-points, on the structure relaxed from parallel spins. With the full k-points, and relaxed only where that promised a gain, the best other state lies 2.8 meV per Np or V atom higher. The list leaves out further states, from +41 up.", "The ground state's Fermi level lies about 0.1 eV below a gap of about 0.6 eV, with 1 hole between them for every 12 atoms. It is a half-metal, with its gap in the minority spin. r²SCAN puts the filled 5f levels of neptunium too high and the empty ones too low, which can close a gap, and then makes its magnetic order and spin polarisation unreliable."]}}